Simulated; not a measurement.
{"formula": "La3Zn4Sn4", "space_group": "C2/m", "property": "optical response and colour of a metal", "method": {"name": "r²SCAN", "program": "dft", "known_error": "In our tests on 21 metals, its reflectance near 633 nm missed the measured one by 4 percentage points in the median, but by 19 to 28 in copper, TiN and AuAl₂, and in an earlier test by 38 in VN."}, "notes": ["The spectrum is that of independent particles, without local fields or spin–orbit coupling. The free electrons' damping isn't calculated, but taken as 0.1 eV. The transitions between bands are smeared by 0.1 eV, and their lifetimes, which would smooth peaks and dips, are left out.", "A reflectance is a flat surface's at normal incidence, and the colour is that of its mirror reflection in daylight. They and ε are means over polarisations. The film is free-standing and has that mean ε, and the sunlight is AM1.5G. The sphere is far smaller than the wavelength, and a value for a range is a mean over photon energy. The dip is the lowest clear local minimum from 390 to 750 nm, and its place is only rough.", "r²SCAN misplaces the f levels of La, so the transitions from or to them are unreliable.", "The lowest plasmon is taken as the first energy at which ε₁ rises through zero with an ε₂ under 2, or under 5 if that zero is sharp. The strongest peak of energy loss can lie far higher. Over 8 eV ε₁ often grazes zero, so the plasmon can be many eV wide, and another zero could have counted. Its energy hasn't been tested against measurement."], "values": {"unscreened_plasma_energy_of_free_electrons_eV": 2.53, "least_unscreened_plasma_energy_over_polarisations_eV": 2.35, "polarisation_of_plasmon_and_onset": "in the direction in which the crystal conducts best", "lowest_plasmon_eV": 13.0, "interband_onset_eV": null, "reflectance_percent": {"450 nm": 53, "550 nm": 51, "633 nm": 51, "650 nm": 52}, "permittivity_at_633_nm": {"ε1": 5.1, "ε2": 21}, "dip_in_reflectance": {"wavelength_nm": 520, "reflectance_percent": 51}, "interband_ε2": {"0.5 eV": 30, "0.75 eV": 26, "1 eV": 25, "1.25 eV": 27, "1.5 eV": 27, "2 eV": 21, "3 eV": 19, "5 eV": 8.1}, "colour_CIELAB": {"L*": 77, "a*": 1, "b*": -2, "C*": 2}, "sunlight_absorbed_by_an_opaque_piece_percent": 47, "daylight_through_a_10_nm_film_percent": 21, "width_of_hyperbolic_range_eV": 0.0, "absorption_of_a_small_sphere_in_water_um2_per_um3": {"400 to 700 nm": 12, "700 to 1350 nm": 4.4}, "mean_interband_ε2_from_800_to_2500_nm": 26}, "structure": {"cell": {"a": 27.044, "b": 4.539, "c": 4.546, "beta": 99.66}, "sites": [["La", "2a", 0, 0, 0], ["La", "4i", 0.3509, 0, 0.8354], ["Zn", "4i", 0.0954, 0, 0.4906], ["Zn", "4i", 0.2503, 0, 0.2783], ["Sn", "4i", 0.1923, 0, 0.72], ["Sn", "4i", 0.4472, 0, 0.3976]], "relaxed_in": "r²SCAN", "starting_structure": "a calculated one from the Alexandria database"}, "ground_state": {"method": "r²SCAN", "program": "dft", "energy_above_hull_meV_per_atom": 28, "magnetic_order": "none"}, "notes_on_the_results": {"notes": ["The free electrons' plasma energy is 2.53 eV (2.8 perpendicular to the ab plane, 2.5 along b and 2.4 along a). The plasmon is given for light polarised in the direction in which the crystal conducts best. That polarisation's ε₁ first rises through zero at 0.67 eV, but with an ε₂ of 29 that is too damped to count as a plasmon. The lowest zero that is sharp, or has little loss, is the plasmon at 13.00 eV.", "For light polarised in the direction in which the crystal conducts best, the ε₂ of the transitions between bands is already over 1 at 0.3 eV, the lowest energy that is looked at, so no onset is given. A clear window, in which it stays under 1 just above the plasmon, is looked for only where the plasmon lies under 5 eV.", "At 633 nm, depending on the polarisation, the reflectance runs from 47 to 55%, a contrast of 8 points.", "The absorption of a small sphere of it in water has no strong, clear peak between 0.5 and 5 eV, but rises to 66 μm² per μm³ by 5 eV. The sphere's plasmon needs ε₁ near −3.5 and a small ε₂.", "From 2.72 eV to 3.05 eV, ε₁ is negative for one polarisation and positive for another, and that is the widest of several such stretches. But to count as hyperbolic it has to be larger in size than ε₂ in both, and no such range is 0.05 eV wide. Within that stretch it comes nearest at 2.91 eV, where ε is −1.8 + 20i nearly perpendicular to the ac plane and 1.8 + 19i at 4° from c.", "The remaining notes are on the crystal's structure and ground state.", "The crystal's relaxation began in space group P-1 with 11 atoms in the primitive cell, and ended within 0.03 Å of the higher symmetry of space group C2/m."]}, "run_times": {"this_property": ["r²SCAN single point with independent-particle optics (11 atoms, 240 k-points, 120-point k-mesh for the optics, 182 bands, k·p interpolation between the k-points): 1.9 min on 16 vCPUs (AMD EPYC)."]}}